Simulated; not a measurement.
{"formula": "ZrTiZn4", "space_group": "Pmmm", "property": "magnetic ground state among collinear orders", "method": {"name": "r²SCAN", "program": "dft", "known_error": "On metals with no moment on V to Ni or in an f shell in our tests, it told rightly whether a magnet has a net moment or is an antiferromagnet in 4 of 7, gave moments to 7 of 18 that have no magnetic order, and made weak magnets' moments several times too large. Its competing phases and elements may have used any of our builds. Put on one zero, their energies agreed within 0.13 meV per atom in nine of ten, but about one magnetic run in fifty ended in another state."}, "notes": ["The moments are spins alone, and a site's is that within a sphere whose radius is about 0.4 of its atom's shortest bond.", "r²SCAN can give a metal moments that are too large, or that the real one lacks, and can choose the wrong order."], "caution": "Some of these results are doubtful; see the notes after them.", "values": {"magnetic_order": "antiferromagnetic", "kind_of_order_is_decided_in_this_method": true, "net_moment_μB_per_formula_unit": 0.0, "site_moments_μB": {"Ti": [0.64, -0.64]}, "list_of_orders": [{"order": "the ground state's order (spins opposed in none of the Ti–Ti pairs at 3.02 Å, all at 4.28 Å and all at 7.43 Å)", "energy_meV_per_magnetic_atom": -10.4}, {"order": "spins opposed in none of the Ti–Ti pairs at 3.02 Å, all at 4.28 Å and half at 7.43 Å", "energy_meV_per_magnetic_atom": -6.0}, {"order": "spins opposed in none of the Ti–Ti pairs at 3.02 Å, all at 4.28 Å and none at 7.43 Å", "energy_meV_per_magnetic_atom": -1.1}, {"order": "spins opposed in none of the Ti–Ti pairs at 3.02 Å, none at 4.28 Å and all at 7.43 Å", "energy_meV_per_magnetic_atom": -1.0}, {"order": "parallel spins", "energy_meV_per_magnetic_atom": 0}]}, "structure": {"cell": {"a": 3.024, "b": 4.275, "c": 7.43}, "sites": [["Zr", "1a", 0, 0, 0], ["Ti", "1g", 0, 0.5, 0.5], ["Zn", "2s", 0.5, 0, 0.3389], ["Zn", "2t", 0.5, 0.5, 0.1735]], "relaxed_in": "r²SCAN", "starting_structure": "a calculated one from the Alexandria database"}, "ground_state": {"method": "r²SCAN", "program": "dft", "energy_above_hull_meV_per_atom": 66}, "notes_on_the_results": {"notes": ["By their coarse meshes of k-points, the list's energies can be several meV off.", "The crystal lies 66 meV per atom above another structure of this formula, one from Alexandria in space group F-43m.", "Spins are parallel out to 3.02 Å, and opposed in all of the Ti–Ti pairs at 4.27 Å and in all at 5.24 Å. The spins form alternating (011) layers, 3.7 Å apart.", "This is the lowest state found from 12 collinear starts. The list's distances and energies, per Ti, are from rougher runs with fewer k-points, on the structure relaxed from parallel spins. With the two compared states relaxed and with the full k-points, this state lies 10.5 meV per Ti below parallel spins. The list leaves out further states, from +16.9 up."]}}